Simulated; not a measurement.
{"film": "amorphous In–Ga–Zn oxide (In:Ga:Zn = 3:1:1)", "defect": "one added H", "series": "Added H atoms in amorphous In–Ga–Zn oxide (In:Ga:Zn = 3:1:1), from site to site", "method": "Plane-wave PAW DFT in our DFT code, at the one k-point (¼, ¼, ¼) and at the film's own fixed lattice. r²SCAN found the structures, with the middle of a smooth cutoff at 330 eV in the searches and then at 540 eV. HSE06, DD-PBE0 and HISS are single points at those structures, at 510 eV. DD-PBE0 has 1/ε∞ = 0.26 of exact exchange, by the film's calculated ε∞, and HISS is a double range-separated hybrid. An even number of electrons was relaxed without spin, and then tested for a lower magnetic state in r²SCAN, but in the hybrids only at saddles with a narrow gap. \"HSE06, relaxed\" is no single point, but has each structure converged again in HSE06. At each charge DFT relaxed starting structures about the site, and for a full shell that stayed there a learned potential proposed more. The lowest form at the site was taken, which needn't be the lowest in the cell. Where hops were searched, it then settled, step by step, into any lower minimum that it reaches with its electrons kept, either over less than 0.2 eV or, if that minimum is no hop away, by a way no higher than its lowest hop. Values are for the settled form unless they say otherwise. H was searched throughout one sphere, of radius 3.5 Å about an O, so its forms lie at different places. At +1 it's a hydroxyl. At −1 it was searched as H⁻ on metal, and separately as a hydroxyl beside two electrons that metals trap within 4.2 Å of the H, and a level takes the lower of those in each method unless it says otherwise. That second search mostly began by drawing two metals together as the O between them made way. It had no learned potential, hops or settling, so how fast its form arises is unknown, and charge 0 wasn't started from it. A hop moves an O or H by over 1.5 Å to another site, or changes what an H is bonded to. It keeps any trapped electrons at every minimum and saddle on its way, and in r²SCAN has a barrier back of at least 0.15 eV. Its barrier is r²SCAN's highest saddle over the start, with no zero-point energy or correction for images. Where it has several, those within 0.1 eV of that one were tested too, and some lower ones, as where its prefactor is large. Its rate adds the waiting time over any of them that lengthens the wait by a quarter or more in some method. An untested one may still be the slowest. A rate is along that one way, and counts no time in any minimum but the start. A hop's end may fall further. A single hop may be undone, so these aren't the activation energies of diffusion. Climbing-image nudged elastic bands (NEBs) ran towards the likeliest neighbouring minima. A saddle was sought at each hump, and any that converged was relaxed down both sides, until saddles, or NEBs with no hump, joined the two ends, or a few rounds had run. The lowest hops found are given, with each sort of end in turn. Rates are from harmonic transition-state theory with quantum modes and no thermal expansion, times Skodje and Truhlar's tunnelling factor for a parabolic barrier. A prefactor is one saddle's rate divided by exp(−barrier/kT), so it includes the zero-point energy, which the barrier leaves out. Every method's rate has r²SCAN's prefactor, in which any other mode within 15 cm⁻¹ of zero counts as 15. The modes are the whole cell's, at the lower cutoff. Structures and charges are r²SCAN's. In, Ga and Zn count as bonded to O within 2.65, 2.35 and 2.5 Å, and to H within 2.45, 2.2 and 2.25. A bond to O is broken or made if it passes that by 0.15 Å on both sides. Coordinates are in Å from the O, the vacant site, the H or the middle of two H.", "film's_making": "The film is modelled by 8 cubic, periodic and stoichiometric cells of 168 atoms, with no surface and no hydrogen of their own. A learned potential cooled each from a melt, at 10 K/ps from 1,900 to 700 K, at no pressure. r²SCAN relaxed the cells to zero pressure, though a cube keeps a shear stress of about 1 GPa, and aged them: it put a vacancy (neutral, and +2) or a proton at each O, or a hydride beside each metal atom, relaxed, undid that and relaxed again, and kept any form that was over 0.04 eV lower with no O–O or metal–metal bond. A wider search can still find lower ones. A sputtered or ALD film isn't made so, and its structure may differ.", "known_errors": "At 34 sites r²SCAN's search was repeated with twice the effort and another seed. Of their 50 lowest barriers, 37 stayed within 0.05 eV. The rest moved by a median of 24%, and three several-fold, mostly as the defect began in another form. At the full cutoff and with opposite finite differences, 12 hops' r²SCAN prefactors moved by 0.08 of a decade (root mean square; 20%), but the harmonic approximation itself wasn't tested. Converged again in cells eight times as large, in r²SCAN at the lower cutoff, 61 barriers moved by 0.10 eV (root mean square; 12% of their mean), and most where the defect rearranges the film widely. Nine more had saddles whose filled level lay over r²SCAN's conduction edge or within 0.3 eV of it, and at least four of those ionised. Even with their electrons kept at the defect, the nine fell by 25% on average (17% in HSE06 at those structures), and two by over 75%. At the same structures, 31 r²SCAN barriers differed in VASP by 0.05 eV (root mean square; 6%). Against the RPA at the same structures, 36 barriers of defects with H were on average 12% lower in r²SCAN, and 7 to 8% in HSE06 and DD-PBE0, while HISS's scattered by 12%. For 24 of bare vacancies, the root mean square difference was 5% in HSE06 and DD-PBE0, 10% in r²SCAN and 14% in HISS. ", "lab_check": "We found no measurement of single hops in a film, or of H⁻'s, so only H⁺'s long-range diffusion was tested. For H⁺ in crystalline In₂O₃, HSE06's diffusivity at 450 °C was 6 times the measured one, within our bar of 30 times, but its activation energy was 44% (0.21 eV) too high, which misses our bar of 25%. In amorphous InGaZnO₄, HSE06's diffusivity (a geometric mean of eight cells) was off from four measured ones by a factor of 12 (from the logarithms' root mean square), within the bar of 30, being about 12 times too low at 100 °C and 19 times too high at 400. Its activation energy was 54% (0.44 eV) over the slope through those four, which misses the bar of 25%, and the other methods' were 46 to 68% over. The search was widened after the first comparison, in which HSE06 had a factor of 14 and 61%. The four are from one study, by way of a later paper's figure, of films rich in H whose ratio we took to be 1:1:1, and don't lie on one line: deuterium's slope up to 200 °C is 0.89 eV, and H's from 300 °C is 1.29. In crystalline ZnO, where we set no bar as measured slopes disagree, HSE06's diffusivity at 300 °C was about 85 times two measured ones, which traps may lower. Models of films' anneals and transistors' drift that were built on like calculations have missed their tests against measurements.", "cell": {"atoms": "In42 Ga14 Zn14 O98", "side_Å": 13.0, "film's_density_g/cm³": 6.27}, "site": "cell 3, site 118, an O that was chosen at random, apart from its cell's others", "charges": [{"charge": "+1", "start": {"hydrogen_is": "a hydroxyl", "hydrogen": [{"nearest_O_Å": 0.972, "next_O_Å": 2.22, "between_those_O_Å": 3.18, "nearest_O's_metals": "In at 2.24 Å (5 O), In at 2.33 Å (6 O), In at 2.37 Å (6 O), Zn at 2.49 Å (5 O)", "Bader_charge_e": 0.58}]}, "search": "18 relaxations at neighbouring places, 34 NEBs and 34 saddles", "hops": [{"hop": "the proton moves to another O", "saddles_on_the_way": 2, "at_the_highest": "a rearrangement on the way", "H_moves_Å": [1.88], "film's_change": {"furthest_move": "Zn by 1.03 Å", "move_over_0.5_Å": "2 Zn, 8 O, 1 Ga and 2 In", "bonds_broken": "5 In–O, 1 Ga–O and 2 Zn–O", "bonds_made": "3 In–O, 2 Ga–O and 1 Zn–O"}, "saddle": {"its_unstable_mode_moves_most": "O", "hydrogen": [{"nearest_O_Å": 0.993, "next_O_Å": 1.76, "between_those_O_Å": 2.66, "nearest_O's_metals": "Ga at 1.90 Å (4 O), In at 2.11 Å (5 O)", "Bader_charge_e": 0.61}], "moving_O's_metals": "Zn at 1.99 Å (4 O), In at 2.07 Å (6 O), In at 2.11 Å (6 O)", "atoms_within_3.5_Å_of_the_moving_O_xyz": "O 0.00 0.00 0.00; Zn 1.70 -0.98 0.33; In -0.95 -0.72 1.70; In -1.56 0.50 -1.33; O -2.82 -0.40 0.15; O 2.61 0.39 1.27; O 0.94 -2.31 1.57; O -1.82 2.31 -0.25; Zn 0.40 -2.21 -1.94; In -0.38 2.70 1.25; O 2.12 -1.64 -1.43; O -1.79 1.17 2.24; O -1.26 -1.43 -2.51; In 2.74 1.69 -0.28; O 2.17 1.21 -2.21; O 1.47 3.13 0.34", "imaginary_wavenumber_cm⁻¹": 49}, "end": {"hydrogen_is": "a hydroxyl", "hydrogen": [{"nearest_O_Å": 0.999, "next_O_Å": 1.69, "between_those_O_Å": 2.64, "nearest_O's_metals": "Ga at 1.88 Å (4 O), In at 2.09 Å (5 O)", "Bader_charge_e": 0.62}]}, "end_over_the_start_eV": {"r²SCAN": 0.56, "HSE06": 0.6, "DD-PBE0": 0.62, "HISS": 0.73, "HSE06, relaxed": 0.61}, "barrier_eV": {"r²SCAN": 0.83, "HSE06": 0.86, "DD-PBE0": 0.87, "HISS": 0.91, "HSE06, relaxed": 0.85}, "barrier's_range_across_methods": {"eV": 0.09, "percent_of_their_mean": 10}, "zero-point_change_eV": -0.03, "other_saddles_that_slow_it": [{"over_r²SCAN's_highest_eV": {"r²SCAN": -0.01, "HSE06": 0.07, "DD-PBE0": 0.07, "HISS": 0.18}, "imaginary_wavenumber_cm⁻¹": 470, "zero-point_change_eV": -0.14, "prefactor_THz": {"100 °C": 3000.0, "250 °C": 1100.0, "400 °C": 650.0}}], "rates": {"100 °C": {"prefactor_THz": 57.0, "log10_of_the_rate_per_second": {"r²SCAN": 2.6, "HSE06": 2.0, "DD-PBE0": 2.0, "HISS": 0.6, "HSE06, relaxed": 2.2}, "range_in_decades": 2.0, "H's_rate_over_D's": 1.2}, "250 °C": {"prefactor_THz": 50.0, "log10_of_the_rate_per_second": {"r²SCAN": 5.7, "HSE06": 5.3, "DD-PBE0": 5.3, "HISS": 4.4, "HSE06, relaxed": 5.4}, "range_in_decades": 1.4, "H's_rate_over_D's": 1.1}, "400 °C": {"prefactor_THz": 46.0, "log10_of_the_rate_per_second": {"r²SCAN": 7.5, "HSE06": 7.1, "DD-PBE0": 7.1, "HISS": 6.4, "HSE06, relaxed": 7.2}, "range_in_decades": 1.0, "H's_rate_over_D's": 1.1}}, "notes": ["Its rates, and H's over D's (in r²SCAN), count the other saddle given too, while the barrier and the prefactor beside them are those of r²SCAN's highest alone. A height over it is from single points at both saddles, as the search left them, with spin tested only at a narrow gap. Relaxed HSE06 takes HSE06's."]}, {"hop": "the proton moves to another O", "saddles_on_the_way": 2, "H_moves_Å": [1.94], "film's_change": {"furthest_move": "Ga by 0.96 Å", "move_over_0.5_Å": "1 Ga, 1 O and 2 In", "bonds_broken": "1 In–O and 1 Ga–O", "bonds_made": "2 In–O and 1 Ga–O"}, "saddle": {"its_unstable_mode_moves_most": "H", "hydrogen": [{"nearest_O_Å": 1.168, "next_O_Å": 1.28, "between_those_O_Å": 2.43, "nearest_O's_metals": "Ga at 1.90 Å (4 O), In at 2.13 Å (5 O), Zn at 2.32 Å (4 O)", "Bader_charge_e": 0.61}], "atoms_within_3.5_Å_of_the_moving_H_xyz": "H 0.00 0.00 0.00; O -0.37 -1.10 0.06; O 0.08 1.27 -0.10; Zn -0.65 -0.09 2.12; Ga -1.01 -1.13 -1.73; Zn 0.79 1.36 -1.88; Zn 1.58 1.66 1.20; In -2.07 1.74 -0.26; O 0.51 -0.46 -2.65; O -2.04 0.39 -1.80; O 2.73 -0.10 0.74; O 0.97 0.63 2.82; O -2.32 0.85 1.78; In 0.16 -2.92 1.05; In 2.47 -1.00 -1.94; O 2.05 -2.67 -0.84", "imaginary_wavenumber_cm⁻¹": 689}, "end": {"hydrogen_is": "a hydroxyl", "hydrogen": [{"nearest_O_Å": 1.002, "next_O_Å": 1.66, "between_those_O_Å": 2.63, "nearest_O's_metals": "Zn at 1.98 Å (4 O), Zn at 2.08 Å (5 O), In at 2.28 Å (5 O)", "Bader_charge_e": 0.6}]}, "end_over_the_start_eV": {"r²SCAN": 0.69, "HSE06": 0.73, "DD-PBE0": 0.74, "HISS": 0.81, "HSE06, relaxed": 0.72}, "barrier_eV": {"r²SCAN": 0.9, "HSE06": 0.96, "DD-PBE0": 0.98, "HISS": 1.08, "HSE06, relaxed": 0.95}, "barrier's_range_across_methods": {"eV": 0.18, "percent_of_their_mean": 19}, "zero-point_change_eV": -0.14, "other_saddles_that_slow_it": [{"over_r²SCAN's_highest_eV": {"r²SCAN": -0.08, "HSE06": -0.03, "DD-PBE0": -0.03, "HISS": 0.01}, "imaginary_wavenumber_cm⁻¹": 470, "zero-point_change_eV": -0.14, "prefactor_THz": {"100 °C": 3000.0, "250 °C": 1100.0, "400 °C": 650.0}}], "rates": {"100 °C": {"prefactor_THz": 2000.0, "log10_of_the_rate_per_second": {"r²SCAN": 3.2, "HSE06": 2.2, "DD-PBE0": 2.0, "HISS": 0.4, "HSE06, relaxed": 2.3}, "range_in_decades": 2.8, "H's_rate_over_D's": 3.8}, "250 °C": {"prefactor_THz": 620.0, "log10_of_the_rate_per_second": {"r²SCAN": 6.1, "HSE06": 5.4, "DD-PBE0": 5.3, "HISS": 4.1, "HSE06, relaxed": 5.5}, "range_in_decades": 2.0, "H's_rate_over_D's": 2.6}, "400 °C": {"prefactor_THz": 340.0, "log10_of_the_rate_per_second": {"r²SCAN": 7.8, "HSE06": 7.2, "DD-PBE0": 7.1, "HISS": 6.2, "HSE06, relaxed": 7.3}, "range_in_decades": 1.5, "H's_rate_over_D's": 2.2}}, "notes": ["Its rates, and H's over D's (in r²SCAN), count the other saddle given too, while the barrier and the prefactor beside them are those of r²SCAN's highest alone. A height over it is from single points at both saddles, as the search left them, with spin tested only at a narrow gap. Relaxed HSE06 takes HSE06's."]}, {"hop": "the proton moves to another O", "saddles_on_the_way": 2, "at_the_highest": "H turns on its O", "H_moves_Å": [3.86], "film's_change": {"furthest_move": "In by 0.59 Å", "move_over_0.5_Å": "1 In and 1 O", "bonds_broken": "1 In–O", "bonds_made": "1 In–O"}, "saddle": {"its_unstable_mode_moves_most": "H", "hydrogen": [{"nearest_O_Å": 0.98, "next_O_Å": 1.95, "between_those_O_Å": 2.75, "nearest_O's_metals": "Ga at 2.03 Å (5 O), In at 2.30 Å (6 O), In at 2.36 Å (6 O), In at 2.39 Å (6 O)", "Bader_charge_e": 0.59}], "atoms_within_3.5_Å_of_the_moving_H_xyz": "H 0.00 0.00 0.00; O 0.91 0.25 -0.25; O -1.59 -0.67 -0.91; O -0.75 0.76 1.80; Ga 1.74 -1.45 0.47; In -0.13 0.26 -2.30; O 0.05 -2.26 0.69; In 0.02 2.30 0.58; In -1.73 -1.10 1.22; O -1.18 1.95 -1.18; O 0.53 -1.75 -2.49; O 1.91 -0.92 2.25; Zn -2.87 1.02 -0.55; In -0.81 -2.77 -1.19; In 2.85 1.37 -0.99; O 3.30 -0.56 -0.33; In 0.80 0.60 3.26", "imaginary_wavenumber_cm⁻¹": 166}, "end": {"hydrogen_is": "a hydroxyl", "hydrogen": [{"nearest_O_Å": 1.026, "next_O_Å": 1.48, "between_those_O_Å": 2.5, "nearest_O's_metals": "Ga at 1.98 Å (5 O), In at 2.22 Å (6 O), In at 2.23 Å (6 O)", "Bader_charge_e": 0.61}]}, "end_over_the_start_eV": {"r²SCAN": 0.96, "HSE06": 0.93, "DD-PBE0": 0.93, "HISS": 0.95, "HSE06, relaxed": 0.93}, "barrier_eV": {"r²SCAN": 1.23, "HSE06": 1.22, "DD-PBE0": 1.22, "HISS": 1.27, "HSE06, relaxed": 1.22}, "barrier's_range_across_methods": {"eV": 0.05, "percent_of_their_mean": 4}, "zero-point_change_eV": -0.03, "rates": {"100 °C": {"prefactor_THz": 10.0, "log10_of_the_rate_per_second": {"r²SCAN": -3.6, "HSE06": -3.4, "DD-PBE0": -3.5, "HISS": -4.1, "HSE06, relaxed": -3.5}, "range_in_decades": 0.7, "H's_rate_over_D's": 1.2}, "250 °C": {"prefactor_THz": 9.3, "log10_of_the_rate_per_second": {"r²SCAN": 1.1, "HSE06": 1.2, "DD-PBE0": 1.2, "HISS": 0.8, "HSE06, relaxed": 1.2}, "range_in_decades": 0.5, "H's_rate_over_D's": 1.1}, "400 °C": {"prefactor_THz": 8.8, "log10_of_the_rate_per_second": {"r²SCAN": 3.7, "HSE06": 3.8, "DD-PBE0": 3.8, "HISS": 3.5, "HSE06, relaxed": 3.8}, "range_in_decades": 0.4, "H's_rate_over_D's": 1.1}}}]}, {"charge": "−1", "start": {"hydrogen_is": "H on metal", "hydrogen": [{"nearest_O_Å": 2.185, "its_metals": "Zn at 1.68 Å (3 O), In at 1.94 Å (5 O)", "Bader_charge_e": -0.43}]}, "search": "22 relaxations at neighbouring places, 15 NEBs and 16 saddles", "ionising": "It can give electrons to the conduction band, as it becomes a hydroxyl. In r²SCAN the lowest such way found has its top 0.61 eV over the start. That is only an upper bound, and has no rate, since the band lies well over its true edge at this k-point.", "hops": [{"hop": "H moves among the metals", "saddles_on_the_way": 2, "H_moves_Å": [3.4], "film's_change": {"furthest_move": "O by 1.12 Å", "move_over_0.5_Å": "5 O and 1 In", "bonds_broken": "1 In–O and 2 Zn–O", "bonds_made": "2 In–O and 2 Zn–O"}, "saddle": {"its_unstable_mode_moves_most": "H", "hydrogen": [{"nearest_O_Å": 2.2, "its_metals": "Zn at 1.57 Å (3 O), In at 1.76 Å (5 O)", "Bader_charge_e": -0.4}], "atoms_within_3.5_Å_of_the_moving_H_xyz": "H 0.00 0.00 0.00; Zn -0.90 1.23 0.34; In 1.08 -1.28 0.53; O -0.79 -1.89 -0.80; O 0.34 2.41 -0.58; O 2.50 0.45 0.15; Ga -2.04 -1.66 0.57; O 0.98 0.24 -2.55; O -2.73 0.10 0.39; O -1.08 1.40 2.24; In -0.89 -0.40 -2.75; Ga 2.14 2.11 -0.54; O 1.63 -0.60 2.66; O -1.42 -1.68 2.33; O 2.52 -2.06 -0.84", "imaginary_wavenumber_cm⁻¹": 76}, "end": {"hydrogen_is": "H on metal", "hydrogen": [{"nearest_O_Å": 2.438, "its_metals": "Zn at 1.62 Å (3 O), In at 1.80 Å (4 O)", "Bader_charge_e": -0.38}]}, "end_over_the_start_eV": {"r²SCAN": 0.26, "HSE06": 0.35, "DD-PBE0": 0.35, "HISS": 0.47, "HSE06, relaxed": 0.35}, "barrier_eV": {"r²SCAN": 0.61, "HSE06": 0.76, "DD-PBE0": 0.77, "HISS": 0.96, "HSE06, relaxed": 0.77}, "barrier's_range_across_methods": {"eV": 0.35, "percent_of_their_mean": 45}, "zero-point_change_eV": -0.04, "rates": {"100 °C": {"prefactor_THz": 9.6, "log10_of_the_rate_per_second": {"r²SCAN": 4.8, "HSE06": 2.7, "DD-PBE0": 2.6, "HISS": 0.0, "HSE06, relaxed": 2.6}, "range_in_decades": 4.8, "H's_rate_over_D's": 0.8}, "250 °C": {"prefactor_THz": 9.1, "log10_of_the_rate_per_second": {"r²SCAN": 7.1, "HSE06": 5.6, "DD-PBE0": 5.5, "HISS": 3.7, "HSE06, relaxed": 5.6}, "range_in_decades": 3.4, "H's_rate_over_D's": 0.9}, "400 °C": {"prefactor_THz": 9.1, "log10_of_the_rate_per_second": {"r²SCAN": 8.4, "HSE06": 7.3, "DD-PBE0": 7.2, "HISS": 5.8, "HSE06, relaxed": 7.2}, "range_in_decades": 2.6, "H's_rate_over_D's": 0.9}}}, {"hop": "H moves among the metals", "saddles_on_the_way": 1, "H_moves_Å": [3.44], "film's_change": {"furthest_move": "O by 1.13 Å", "move_over_0.5_Å": "1 O", "bonds_made": "1 Zn–O"}, "saddle": {"its_unstable_mode_moves_most": "H", "hydrogen": [{"nearest_O_Å": 2.065, "its_metals": "In at 1.82 Å (5 O), Zn at 1.90 Å (4 O)", "Bader_charge_e": -0.32}], "atoms_within_3.5_Å_of_the_moving_H_xyz": "H 0.00 0.00 0.00; In 1.05 0.19 1.48; Zn 0.49 -0.88 -1.60; O -1.04 1.17 1.35; O 1.70 -1.26 -0.17; Zn -2.07 0.80 -0.38; O -1.04 0.36 -1.99; O 1.96 2.16 -0.71; O -0.51 -2.52 -2.26; In 0.94 1.99 -2.65", "imaginary_wavenumber_cm⁻¹": 486}, "end": {"hydrogen_is": "H on metal", "hydrogen": [{"nearest_O_Å": 2.517, "its_metals": "In at 1.80 Å (5 O)", "Bader_charge_e": -0.42}]}, "end_over_the_start_eV": {"r²SCAN": 0.04, "HSE06": 0.04, "DD-PBE0": 0.04, "HISS": 0.08, "HSE06, relaxed": 0.04}, "barrier_eV": {"r²SCAN": 1.53, "HSE06": 1.63, "DD-PBE0": 1.65, "HISS": 1.86}, "barrier's_range_across_methods": {"eV": 0.33, "percent_of_their_mean": 20}, "zero-point_change_eV": -0.08, "rates": {"100 °C": {"prefactor_THz": 690.0, "log10_of_the_rate_per_second": {"HSE06": -7.2, "DD-PBE0": -7.5, "HISS": -10.3}, "range_in_decades": 3.1, "H's_rate_over_D's": 1.7}, "250 °C": {"prefactor_THz": 490.0, "log10_of_the_rate_per_second": {"HSE06": -1.0, "DD-PBE0": -1.2, "HISS": -3.2}, "range_in_decades": 2.2, "H's_rate_over_D's": 1.5}, "400 °C": {"prefactor_THz": 430.0, "log10_of_the_rate_per_second": {"HSE06": 2.4, "DD-PBE0": 2.3, "HISS": 0.7}, "range_in_decades": 1.7, "H's_rate_over_D's": 1.4}}, "notes": ["At the saddle, in r²SCAN, the highest filled level lies over the conduction edge or within 0.3 eV of it, so in a larger cell the band may take its electrons.", "At the saddle, relaxing in HSE06 led to another structure, with a move of 1.2 Å, so that has no value."]}]}], "note_on_the_runs": "A run of rough relaxations has up to four, with the time of all and the steps of the longest.", "run_times": ["rough r²SCAN relaxations of a search, in our DFT code, 11 runs (169 atoms): 136 to 524 s each on 8 vCPUs (AMD EPYC, Intel Xeon).", "rough r²SCAN bands, with their saddles and descents, in our DFT code, 49 runs (169 atoms): 135 to 1,913 s each on 8 vCPUs (AMD EPYC).", "r²SCAN saddle search and single point, in our DFT code, 6 runs (169 atoms): 298 to 844 s each on 8 vCPUs (AMD EPYC).", "single points in HSE06, DD-PBE0, HISS, with the search for lower states, in our DFT code, 10 runs (169 atoms): 38 to 93 s each on one H200.", "HSE06 saddle search and single point, in our DFT code, 5 runs (169 atoms): 27 to 63 s each on one H200.", "r²SCAN relaxation and single point, in our DFT code, 5 runs (169 atoms): 215 to 339 s each on 8 vCPUs (AMD EPYC).", "HSE06 relaxation and single point, in our DFT code, 5 runs (169 atoms): 20 to 28 s each on one H200.", "the whole cell's rough r²SCAN force constants, by finite differences, in our DFT code, 7 runs (169 atoms): 179 to 219 s each on one H200.", "the whole cell's rough r²SCAN force constants, by finite differences, in our DFT code (169 atoms): 225 s on one H100.", "single points in r²SCAN, HSE06, DD-PBE0, HISS, with the search for lower states, in our DFT code, 3 runs (169 atoms): 44 to 53 s each on one H100."]}